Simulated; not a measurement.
{"formula": "Mn3Pd4Sn", "space_group": "I4/mmm", "property": "orbital make-up of the electronic states", "method": {"name": "r²SCAN, with Löwdin's projections of the states", "program": "our DFT code", "known_error": "In our tests on 61 crystals, our DFT code and VASP agreed within 0.05 eV on a centre and 1 point on a share nine times in ten, but another choice of orbitals often changes a share by 10 to 60% of itself, and typically moves a centre by 0.1 eV, or by 0.3 for an early metal's d and 0.7 for a metal's p."}, "notes": ["Our DFT code projects the states on free atoms' orbitals, made orthogonal by Löwdin's method, and our own script averages over energy, so counts and shares are approximate.", "A shell's centre is the mean energy of the middle 80% of its filled states, over all its element's atoms, and its marks are the means around their 10% and 90% points. Its count includes its share of the bonds, so a formally empty shell has one too.", "Energies are from the Fermi level, and states are counted down to −12 eV, or −17 for Sn 5s and Sn 5p. A shell may have gaps between its marks, so its centre is a mean and needn't be a level. Weight in a distant band can pull a mark far out, and the centre too.", "Densities of states are of both spins, and are converged to about 5%, except beside narrow peaks and in dips. Those at the Fermi level are averaged over about 0.1 eV, so beside a steep edge they take in its tail.", "The rest of the states lies in shells that aren't named, such as most elements' outer s, or in no orbital, as between the atoms. Most metals' empty p shells aren't projected on, so their neighbours' counts and shares take in part of that weight.", "These states are calculated without spin–orbit coupling, which would split Sn 5p.", "The remaining notes are on the crystal's structure and ground state.", "r²SCAN can give a metal moments that are too large, or that the real one lacks, and can choose the wrong order.", "r²SCAN's large moments on Mn made several metals' volumes over 5% too large in our tests."], "caution": "The crystal's structure or ground state is in some doubt; see the notes after the results.", "values": {"filled_shells": {"Mn 3d": {"electrons_per_atom": 5.4, "centre_eV": -3.53, "lower_mark_eV": -5.1, "upper_mark_eV": -1.7}, "Pd 4d": {"electrons_per_atom": 9.4, "centre_eV": -3.52, "lower_mark_eV": -5.2, "upper_mark_eV": -1.9}, "Sn 5s": {"electrons_per_atom": 1.4, "centre_eV": -8.2, "lower_mark_eV": -10.0, "upper_mark_eV": -1.9}, "Sn 5p": {"electrons_per_atom": 3.0, "centre_eV": -3.95, "lower_mark_eV": -6.4, "upper_mark_eV": -0.6}}, "states_at_the_fermi_level_per_eV_per_atom": 0.31, "mean_states_per_eV_per_atom_in_ranges_from_the_fermi_level": {"−1.5 to 0 eV": 0.37, "−0.3 to 0 eV": 0.33, "0 to 0.3 eV": 0.35, "0 to 1.5 eV": 0.57}, "shares_at_the_fermi_level_percent": {"Pd 4d": 28, "Sn 5p": 23, "Mn 3d": 23, "Sn 5s": 2, "the rest": 24}, "states_at_the_fermi_level_per_eV_per_atom_of_its_element": {"Mn 3d": 0.19, "Pd 4d": 0.18, "Sn 5s": 0.052, "Sn 5p": 0.58}}, "structure": {"cell": {"a": 4.136, "c": 14.559}, "sites": [["Mn", "2a", 0, 0, 0], ["Mn", "4e", 0, 0, 0.2499], ["Pd", "8g", 0, 0.5, 0.1286], ["Sn", "2b", 0, 0, 0.5]], "relaxed_in": "r²SCAN", "starting_structure": "a calculated one from the Alexandria database"}, "ground_state": {"method": "r²SCAN", "program": "our DFT code", "energy_above_hull_meV_per_atom": 33, "magnetic_order": "ferrimagnetic", "kind_of_order_is_decided_in_this_method": false}, "notes_on_the_results": {"notes": ["Within 1.5 eV of the Fermi level the density of states, per eV and atom and averaged over about 0.1 eV, is highest (0.95) at the upper end of that range. Within 1.5 eV of the Fermi level it is lowest (0.31) at the Fermi level.", "The remaining notes are on the crystal's structure and ground state.", "The crystal's relaxation moved far from the starting structure.", "The magnetic order is undecided, since the lowest states are too close to rank with confidence.", "In its magnetic order, a distortion shifts atoms by up to 0.03 Å, which is averaged out in the structure that is given."]}, "run_times": {"this_property": ["Our DFT code, r²SCAN single point with density of states (8 atoms, 9×9×9 k-mesh, 17×17×17 k-mesh for the density of states, spin-polarised): 88 s on 16 vCPUs (AMD EPYC)."]}}